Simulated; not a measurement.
{"formula": "Y2NiCu", "space_group": "Amm2", "property": "surface energy and work function", "of": {"face": "(1 0 0)", "terminations": ["YNi, with YCu at 2.17 Å beneath it as cut", "YCu, with YNi at 2.17 Å beneath it as cut"]}, "method": {"name": "r²SCAN on a slab", "program": "dft", "known_error": "In our r²SCAN tests, work functions were 0.2 eV too low on average and up to 0.7 (37 faces of 16 crystals), and five elements' mean surface energies within 21% of measurement; compounds' are untested."}, "notes": ["The slab has no spin, so any moment that Ni would take up at the face is left out.", "The surface stress is rough: in our test on one face of a metal, it went from 0.8 to 1.9 N/m with the mesh and the thickness.", "The cut breaks 15.7 Y–Y (3.56 to 3.66 Å), 10.5 Y–Cu (2.96 Å), 10.5 Y–Ni (2.95 Å) and 5.2 Ni–Cu (2.60 Å) bonds per nm², for the two new faces together.", "The slab's two sides differ, so its energy and stress are their means, and any pair of numbers is in the order of the terminations.", "The slab is bare and stoichiometric. A learned potential (PET-OMat) chose its cut and starting positions, from which r²SCAN relaxed it, with its middle held. A reconstruction may have been missed, and no other thickness was tried."], "caution": "The crystal's structure or ground state is in some doubt; see the notes after the results.", "structure": {"cell": {"a": 4.345, "b": 3.752, "c": 10.182}, "sites": [["Y", "2a", 0, 0, 0], ["Y", "2b", 0.5, 0, 0.2774], ["Ni", "2a", 0, 0, 0.7085], ["Cu", "2b", 0.5, 0, 0.569]], "relaxed_in": "r²SCAN", "starting_structure": "a guess, made by putting other elements into another crystal's structure, and relaxing or resizing it with learned potentials", "slab": {"atoms": 16, "thickness_A": 17.4, "surface_cell": {"a": 3.75, "b": 5.43, "gamma": 110.2}}}, "values": {"mean_surface_energy_J_per_m2": 1.31, "work_function_eV": [3.22, 3.34], "mean_tensile_surface_stress_averaged_over_directions_N_per_m": 0.7, "outer_atoms_move_out_from_slab_middle_A": [{"Y": 0.01, "Ni": -0.27}, {"Y": -0.16, "Cu": -0.13}]}, "ground_state": {"method": "r²SCAN", "program": "dft", "energy_above_hull_meV_per_atom": 5, "magnetic_order": "none"}, "notes_on_the_results": {"notes": ["The remaining notes are on the crystal's structure and ground state.", "Learned potentials relaxed some other structures of this formula and put them higher, and DFT didn't calculate them, so one may still be lower."]}, "run_times": {"this_property": ["The learned potential PET-OMat, first guess at the structure, which DFT may not use (4 atoms): 10 s on 4 vCPUs (AMD EPYC).", "The learned potential PET-OMat, screening and relaxations of candidate slabs, 3 runs (at most 112 atoms): from 26 s (1 face) to 2.2 min (12 faces) on 16 vCPUs, summing to 3.1 min.", "r²SCAN relaxation in a fixed cell, 4 runs (cell with vacuum): from 26 s (12 atoms, 90 k-points, 4 steps) to 2.8 min (32 atoms, 36 k-points, 5 steps) on 16 vCPUs (Intel Xeon), summing to 5.1 min.", "r²SCAN single point, 5 runs: from 21 s (16 atoms, 130 k-points, cell with vacuum) to 2.0 min (32 atoms, 65 k-points, cell with vacuum) on 16 vCPUs, summing to 4.9 min.", "r²SCAN single point, 3 runs (4 atoms): from 34 s (15×15×15 k-mesh) to 40 s (2,535 k-points) on 4 vCPUs (AMD EPYC), summing to 1.9 min.", "Together these used 3.6 vCPU-hours.", "These runs were for 4 cuts of its faces together."]}}